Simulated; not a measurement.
{"formula": "Mg3Ag2Al", "space_group": "P4/mmm", "property": "relaxed structure and formation energy", "method": {"name": "r²SCAN", "program": "our DFT code", "known_error": "On alloys and other crystals with few anions or none in our tests, it missed measured formation enthalpies by 0.05 eV per atom and volumes by 1.5% on average. Its competing phases and elements may have used any of our builds. Put on one zero, their energies agreed within 0.13 meV per atom in nine of ten, but about one magnetic run in fifty ended in another state."}, "notes": ["A learned potential took the relaxation's first steps, and DFT finished it. No distortion of lower symmetry was looked for, except any that an order of spins or orbitals brings, so the crystal may be unstable against one.", "The hull is built from a list of measured and predicted phases of these elements, in the same method. Most of those were relaxed by a learned potential and then loosely by DFT, which in a few left the potential's cell as it was.", "In our tests the cohesive energies of 22 transition metals missed by 0.4 eV per atom on average, and a compound carries its elements' errors in proportion.", "The states at the Fermi level are averaged over about 0.1 eV.", "A label such as Mg1 counts that element's sites, in the structure's order.", "The formation energy is relative to hcp Mg, fcc Ag and fcc Al."], "values": {"formation_energy_eV_per_atom": -0.119, "energy_above_hull_meV_per_atom": 55, "cohesive_energy_eV_per_atom": 2.53, "band_gap_eV": 0.0, "states_at_fermi_level_per_eV_per_atom": 0.26, "unenhanced_sommerfeld_coefficient_mJ_per_K2_per_mol_of_atoms": 0.61, "density_g_per_cm3": 4.76, "volume_Å3_per_atom": 18.34, "magnetic_order": "none", "dimensions_of_bonding": 3, "is_polar": false, "nearest_neighbours_Å": {"Mg–Ag": 2.83, "Mg–Al": 2.93}, "neighbours": {"Mg1": "8 Ag at 2.87 Å and 6 Mg (2 at 3.22 and 4 at 3.33 Å)", "Mg2": "4 Ag at 2.83 Å, 4 Al at 2.93 Å and 5 Mg (1 at 3.22 and 4 at 3.33 Å)", "Ag": "8 Mg (4 at 2.83 and 4 at 2.87 Å), 5 Ag (1 at 3.30 and 4 at 3.33 Å) and 1 Al at 3.31 Å", "Al": "8 Mg at 2.93 Å and 2 Ag at 3.31 Å"}, "shortest_distances_of_other_pairs_Å": {"Al–Al": 3.33}, "lowest_mixture_of_other_formulas": [{"formula": "Mg2Ag", "space_group": "Fd-3m", "share_of_atoms": 0.5, "formation_energy_eV_per_atom": -0.16, "structure_is_from": "Alexandria"}, {"formula": "MgAgAl", "space_group": "Cmcm", "share_of_atoms": 0.5, "formation_energy_eV_per_atom": -0.153, "structure_is_from": "our own calculations"}], "energy_above_that_mixture_meV_per_atom": 38}, "structure": {"cell": {"a": 3.33, "c": 9.921}, "sites": [["Mg", "1a", 0, 0, 0], ["Mg", "2g", 0, 0, 0.3247], ["Ag", "2h", 0.5, 0.5, 0.1661], ["Al", "1d", 0.5, 0.5, 0.5]], "relaxed_in": "r²SCAN", "before_relaxation": {"source": "a calculated one from the Alexandria database", "space_group": "P4/mmm", "cell": {"a": 3.379, "c": 9.868}, "sites": [["Mg", "1a", 0, 0, 0], ["Mg", "2g", 0, 0, 0.3287], ["Ag", "2h", 0.5, 0.5, 0.1676], ["Al", "1d", 0.5, 0.5, 0.5]]}}, "repeats": [{"of": "relaxation and ground state", "report": ["VASP relaxed Mg₃Ag₂Al again in r²SCAN, from our DFT code's structure but with its own starting spins, with VASP's own PAW files and energies of the elements. Our DFT code's values are in brackets.", "It has space group P4/mmm, with a = 3.368 Å (3.330 Å), c = 9.640 Å (9.921 Å), and no atom shifted by more than 0.050 Å within the cell.", "Formation energy: −0.123 eV per atom (−0.119).", "Volume: 18.23 Å³ per atom (18.34).", "Gap: 0.00 eV (0.00)."], "run_times": {"this_calculation": ["The learned potential PET-OMat, finite-difference Hessian to precondition DFT's relaxation (6 atoms): 11 s on 4 vCPUs (AMD EPYC)."]}}], "notes_on_the_results": {"notes": ["The crystal lies 55 meV per atom above another structure of this formula, one built by analogy with a form of Mg₃Pt₂Al, in space group Fd-3m. That structure has a formation energy of −0.174 eV per atom and 18.9 Å³ per atom, and is listed with 24 atoms in its primitive cell. On its own mesh of k-points, that structure's gap is zero in r²SCAN.", "The relaxed crystal is itself among the listed phases, one from Alexandria.", "No lower state came from starting with parallel spins."]}, "run_times": {"relaxation_and_ground_state": ["The learned potential PET-MAD, first guess at the structure, which DFT may not use (6 atoms): 14 s on 4 vCPUs (AMD EPYC).", "Our DFT code, r²SCAN single point, 5 runs (6 atoms): from 7 s (288 k-points, light settings) to 17 s (100 k-points, spin-polarised) on 4 vCPUs (Intel Xeon), summing to 54 s.", "Our DFT code, r²SCAN relaxation (6 atoms, 384 k-points, 8 steps): 13 s on 4 vCPUs (Intel Xeon).", "Our DFT code, r²SCAN relaxation (6 atoms, 768 k-points, 4 steps): 8 s on 16 vCPUs (Intel Xeon).", "Our DFT code, r²SCAN single point with band energies (6 atoms, 392 k-points, bands at 205 k-points): 15 s on 4 vCPUs (Intel Xeon).", "Together these used 8.5 vCPU-minutes."]}}